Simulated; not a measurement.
{"step": "SiHCl3* → SiHCl2* + Cl*", "face": "C54-TiSi₂(131)", "about": "Part of a network of reactions for the thermal atomic layer deposition of TiSi2 on itself. The slab was cut from the crystal at rev-vdW-DF2's lattice (a = 4.805, b = 8.267, c = 8.541 Å), and is 7.5 Å thick, with its lowest 50% of atoms held and Si and Ti outermost. In rev-vdW-DF2 its surface energy is 10% above that of the lowest face that was tried, (111), at chemical potentials midway between those of the film's equilibria with its two neighbouring solids. In rev-vdW-DF2's tests of this slab with Cl, CO and an adatom, a finer k-mesh than the energies' moved an energy of adsorption by up to 0.01 eV (0.8%), a wider cell (where the site was the same) by 0.008 eV (0.5%), and more held layers by 0.01 eV (0.7%), where the percentages are of those energies' mean size. By rev-vdW-DF2's static energies this ending would take up more Si even at the film's Si-poor limit, so a lone fragment here binds to a face that would probably be partly covered. The film is taken to be this form of the crystal, though it may grow in another, or be amorphous.", "method": "Plane-wave PAW DFT in our DFT code. rev-vdW-DF2 made the structures and vibrations, from starts that learned potentials proposed, and r²SCAN+rVV10, optB88-vdW and RPBE are single points on those structures. optB88-vdW is close kin to rev-vdW-DF2, so their agreement shows little, and RPBE has no dispersion, so it binds large fragments too weakly. A star marks what is adsorbed. Each fragment is alone in its cell on a clean face, where a film that grows is crowded and rough. Energies are electronic, with no zero-point energy unless they say so. The slab is Ti24Si48, with its lowest 36 atoms held, in a cell of 1.11 nm² by 25 Å, with a dipole correction. Its k-mesh is 2×2 shifted for structures and 3×3 shifted for energies, which are extrapolated from a Gaussian smearing of 0.2 eV. Each energy had a search for lower electronic states. rev-vdW-DF2's also tested for a magnet, and the other methods have spin only where it found one. Wavenumbers are with the slab held still, so by the reduced mass the stretch of a bond to one of its atoms is too low, by up to about half where that atom is much the lighter. Reactants and products are each at their lowest found, and apart, from runs that aren't among those timed here. For a metal complex that any cycle doses, a whole silane, H2, O2, O3 and N2O, that is only among the forms in which it lands from the gas. Free molecules and solids were relaxed in rev-vdW-DF2 too, in cells and meshes of their own, and each method has one cutoff for them and the slab. Atoms count as bonded within 1.22 times the sum of their covalent radii plus 0.1 Å, and hollows of different stacking aren't told apart.", "search": "The learned potential PET-MAD began 18 scans and 40 guesses with the bonds half made, and refined the lowest, which it also tried at 24 other places. Another learned potential climbed from 32 copies of the lowest tops. DFT tried 4 of the lowest paths, and a lower one may exist. Moves between sites and conformers are taken to be faster than the step. One calculator jumped between all these structures, which is the likely cause of any warning on its trajectory's energy.", "known_errors": ["Against 15 barriers of small molecules on Ru, Rh, Ir and NiAl, derived from measurements (three are those of functionals that match molecular beams, one of them RPBE), the mean absolute error was 0.41 eV (46% of the mean size) in rev-vdW-DF2, 0.50 (55%) in r²SCAN+rVV10, 0.35 (39%) in optB88-vdW and 0.16 (18%) in RPBE. On average rev-vdW-DF2 put the 7 from the gas 0.56 eV (77%) too low, the 5 splittings on the surface 0.29 eV (31%) too low and the 3 recombinations 0.28 eV (22%) too high. In rev-vdW-DF2, 29 differences between them of over 0.2 eV (0.87 on average) were 58% off, and 86% had the right sign. So rev-vdW-DF2 missed our pass mark (0.2 eV and 25%, with differences under 50% off and 85% right in sign). RPBE met it. Trends between faces are barely tested. No measured case had a halogen, a precursor or a large ligand, or was on Mo or a silicide.", "A random 162 steps were searched again on PET-MAD alone, about three times as hard and from another seed. In rev-vdW-DF2 its top was over 0.1 eV lower (about 14% of a typical barrier) in 24, and that much higher in 11. Only 10 of the lower ones were converged saddles that lead to the products, and those were at most 0.5 eV lower.", "As a test of the program alone, VASP made r²SCAN+rVV10 single points on the same structures for 1099 steps of smaller fragments without spin. Its barriers differed from our DFT code's by a mean 0.004 eV (0.6% of their mean size), and by at most 0.03."], "outcome": "The top is a saddle that was converged on DFT's forces, with a negative curvature along its mode. DFT relaxations from its two sides gave the structures before and after it. Those could stop at 0.05 eV/Å, so either may be a shelf and no true minimum.", "top_above_the_reactants_eV": {"rev-vdW-DF2": 0.18, "r²SCAN+rVV10": 0.22, "optB88-vdW": 0.2, "RPBE": 0.23, "range": "0.05 eV, 24% of their mean size (0.04 eV without RPBE)"}, "top_above_the_free_molecule_eV": {"rev-vdW-DF2": -0.79, "r²SCAN+rVV10": -0.78, "optB88-vdW": -0.83, "RPBE": 0.22, "range": "1.05 eV, 160% of their mean size (0.05 eV without RPBE)", "signs": "differ, but only by RPBE's"}, "reaction_energy_eV": {"rev-vdW-DF2": -2.17, "r²SCAN+rVV10": -2.09, "optB88-vdW": -2.15, "RPBE": -1.89, "range": "0.28 eV, 13% of their mean size (0.08 eV without RPBE)", "signs": "agree"}, "rates": {"about": "By transition-state theory, at kT/h over the highest in free energy of the top and the two sides, with no tunnelling, diffusion or count of equivalent paths. Where two fragments meet, a constant is per site, and is to be multiplied by both coverages. The adsorbate's atoms vibrate harmonically on a rigid slab, with imaginary modes and those under 50 cm⁻¹ raised to that, which understates the entropy of what is loosely bound.", "°C": [200, 300, 400], "forward": {"rev-vdW-DF2_zero_point_change_to_the_top_eV": -0.04, "rev-vdW-DF2_prefactor_over_the_top_at_300_°C_per_s": "3.7e+12", "log10_rate_constant_per_s": {"rev-vdW-DF2": [11.0, 11.3, 11.5], "r²SCAN+rVV10": [10.6, 11.0, 11.3], "optB88-vdW": [10.8, 11.1, 11.4], "RPBE": [10.4, 10.8, 11.1], "range": [0.6, 0.5, 0.4], "range_without_RPBE": [0.4, 0.3, 0.2]}}, "backward": {"rev-vdW-DF2_zero_point_change_to_the_top_eV": 0.0, "rev-vdW-DF2_prefactor_over_the_top_at_300_°C_per_s": "5.2e+12", "log10_rate_constant_per_s": {"rev-vdW-DF2": [-12.3, -7.9, -4.8], "r²SCAN+rVV10": [-11.8, -7.5, -4.5], "optB88-vdW": [-12.2, -7.9, -4.8], "RPBE": [-9.9, -6.0, -3.2], "range": [2.4, 1.9, 1.6], "range_without_RPBE": [0.5, 0.4, 0.3]}}, "from_the_gas": {"about": "Of an ideal gas that is trapped at every collision, and then either leaves or takes this step, on 15 sites a nm².", "collisions_per_site_and_s_at_10_Pa": [6900.0, 6300.0, 5800.0], "log10_chance_per_collision": {"rev-vdW-DF2": [0.0, 0.0, 0.0], "r²SCAN+rVV10": [0.0, 0.0, 0.0], "optB88-vdW": [0.0, 0.0, 0.0], "RPBE": [-6.3, -5.8, -5.4], "range": [6.3, 5.8, 5.4], "range_without_RPBE": [0.0, 0.0, 0.0]}}}, "in_rev-vdW-DF2": {"apart": {"SiHCl3*": "Cl to 1 Ti (×2)", "Cl*": "Cl to 1 Ti", "SiHCl2*": "Cl to 1 Ti (×2); Si to 2 Si and 2 Ti"}, "along_the_path": {"before": {"eV_against_the_top_on_the_structures_mesh": -0.17, "parting_Cl1–Si2_Å": 2.1, "bonded": "Cl to 1 Ti (×2)"}, "top": {"eV_against_the_top_on_the_structures_mesh": 0.0, "parting_Cl1–Si2_Å": 2.17, "bonded": "Cl to 1 Ti (×2)"}, "after": {"eV_against_the_top_on_the_structures_mesh": -1.4, "parting_Cl1–Si2_Å": 3.62, "bonded": "Cl to 1 Ti (×2); Si to 1 Si"}}, "at_the_top": {"bonds_to_the_slab_Å": {"Cl1–Ti(s)": [2.62], "Cl5–Ti(s)": [2.59]}, "own_bonds_Å": {"Cl1–Si2": 2.17, "Si2–H3": 1.49, "Si2–Cl4": 2.06, "Si2–Cl5": 2.13}, "bader_charge_e": -0.22, "bader_charges_e": {"Cl1": -0.73, "Si2": 2.56, "H3": -0.59, "Cl4": -0.72, "Cl5": -0.74}, "work_function_eV": {"clean": 4.38, "with_it": 4.36}, "d_band_centre_of_the_bonded_atoms_when_clean_eV": 0.95, "largest_move_of_a_slab_atom_Å": 0.08, "wavenumbers_cm-1": "214i 36 47 60 72 113 148 193 198 246 419 502 532 670 2068", "structure_Å": "Cl1 0.00 0.00 2.49; Si2 -2.15 -0.23 2.69; H3 -3.37 0.40 2.12; Cl4 -2.28 0.10 4.72; Cl5 -2.42 -2.34 2.48; Ti(s) 0.74 0.26 -0.01; Ti(s) -2.86 -2.95 0.00"}}, "notes": ["SiHCl3* is taken as it lands from the gas, with no full bond from its Si to the slab. A form with one may be much lower, and may be the one in which it lands on another face."], "run_times": ["a search for a fragment's poses with the learned potential PET-MAD (77 atoms): 521 s on 16 vCPUs (Intel Xeon).", "a search for a step's saddles with the learned potential PET-MAD (77 atoms): 1,456 s on 16 vCPUs (AMD EPYC).", "rev-vdW-DF2 search for a saddle and its ends in our DFT code, with the learned potential PET-MAD choosing the steps, 2 runs (77 atoms): 399 to 1,272 s each on 16 vCPUs (AMD EPYC).", "rev-vdW-DF2 relaxation of a slab in our DFT code (72 atoms): 31 s on 16 vCPUs (AMD EPYC).", "rev-vdW-DF2 single point on a slab in our DFT code, with a search for lower electronic states, 3 runs (72 to 77 atoms): 14 to 707 s each on 16 vCPUs (AMD EPYC, Intel Xeon).", "r²SCAN+rVV10 single point on a slab in our DFT code, with a search for lower electronic states, 2 runs (72 to 77 atoms): 104 to 327 s each on 16 vCPUs (AMD EPYC, Intel Xeon).", "optB88-vdW single point on a slab in our DFT code, with a search for lower electronic states, 2 runs (72 to 77 atoms): 31 to 47 s each on 16 vCPUs (AMD EPYC, Intel Xeon).", "RPBE single point on a slab in our DFT code, with a search for lower electronic states, 2 runs (72 to 77 atoms): 40 to 63 s each on 16 vCPUs (AMD EPYC, Intel Xeon).", "searches for saddles and their ends with a learned potential, and not DFT (77 atoms): 22 s on one shared H100.", "rev-vdW-DF2 force constants of an adsorbate by finite differences in our DFT code (77 atoms): 415 s on 16 vCPUs (Intel Xeon)."]}